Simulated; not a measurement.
{"formula": "Ca10Bi4O3", "space_group": "I4/mmm", "property": "surface energy and work function", "of": {"face": "(1 0 3)", "terminations": ["CaO, with Ca at 0.17 Å and Ca at 0.88 Å beneath it as cut", "Bi, with Ca at 0.89 Å beneath it as cut"]}, "method": {"name": "r²SCAN+rVV10 on a slab", "program": "dft", "known_error": "In our r²SCAN tests, work functions were 0.2 eV too low on average and up to 0.7 (37 faces of 16 crystals), and five elements' mean surface energies within 21% of measurement; compounds' are untested."}, "notes": ["The surface stress is rough: in our test on one face of a metal, it went from 0.8 to 1.9 N/m with the mesh and the thickness.", "The cut isn't flat, but goes round some atoms.", "The cut breaks 17.3 Ca–Bi (3.30 to 3.44 Å) and 5.4 Ca–O (2.38 to 2.93 Å) bonds per nm², for the two new faces together.", "The slab's two sides differ, so its energy and stress are their means, and any pair of numbers is in the order of the terminations.", "The slab is bare and stoichiometric. A learned potential (PET-OMat) chose its cut and starting positions, from which r²SCAN+rVV10 relaxed it, with its middle held. A reconstruction may have been missed, and no other thickness was tried.", "The values leave out spin–orbit coupling."], "structure": {"cell": {"a": 4.752, "c": 36.283}, "sites": [["Ca", "4c", 0, 0.5, 0], ["Ca", "4e", 0, 0, 0.0677], ["Ca", "4e", 0, 0, 0.2126], ["Ca", "8g", 0, 0.5, 0.1358], ["Bi", "4e", 0, 0, 0.3012], ["Bi", "4e", 0, 0, 0.4329], ["O", "2a", 0, 0, 0], ["O", "4e", 0, 0, 0.1318]], "relaxed_in": "r²SCAN+rVV10", "starting_structure": "a calculated one from the Alexandria database", "slab": {"atoms": 51, "thickness_A": 13.3, "surface_cell": {"a": 4.75, "b": 19.64, "gamma": 96.9}}}, "values": {"mean_surface_energy_J_per_m2": 0.62, "work_function_eV": [2.72, 2.93], "mean_tensile_surface_stress_averaged_over_directions_N_per_m": 1.0, "outer_atoms_move_out_from_slab_middle_A": [{"Ca": 0.15, "O": -0.17}, {"Bi": -0.08}]}, "ground_state": {"method": "r²SCAN+rVV10", "program": "dft", "energy_above_hull_meV_per_atom": 82, "magnetic_order": "none"}, "notes_on_the_results": {"notes": ["Another cut of this face gives 0.6 J/m²."]}, "run_times": {"this_property": ["The learned potential PET-OMat, first guess at the structure, which DFT may not use (17 atoms): 8 s on 4 vCPUs (Intel Xeon).", "The learned potential PET-OMat, screening and relaxations of candidate slabs, 4 runs: from 2.1 min (at most 112 atoms, 1 face) to 3.9 min (at most 112 atoms, 12 faces) on 16 vCPUs, summing to 12 min.", "r²SCAN+rVV10 relaxation in a fixed cell, 7 runs (cell with vacuum): from 18 s (17 atoms, 64 k-points, 5 steps) to 9.2 min (102 atoms, 8 k-points, 7 steps) on 16 vCPUs, summing to 28 min.", "r²SCAN+rVV10 single point, 12 runs: from 11 s (17 atoms, 144 k-points, cell with vacuum) to 8.2 min (102 atoms, 24 k-points, cell with vacuum) on 16 vCPUs, summing to 28 min.", "Together these used 18 vCPU-hours.", "These runs were for 7 cuts of its faces together."]}}